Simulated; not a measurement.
{"formula": "BaYAgS3", "space_group": "C2/m", "property": "lattice thermal conductivity", "of": {"temperature_K": 600}, "method": {"name": "the phonons' Boltzmann equation by relaxation times, with three-phonon and isotope scattering, and wave-like tunnelling between branches, on forces from r²SCAN+rVV10", "program": "The DFT code and phono3py 4.13, with our own scripts for the force constants", "known_error": "In our tests near 300 K, some in PBEsol, crystals that were too anharmonic for this method or had imaginary modes came out at 0.3 to 4 times the measured value."}, "notes": ["The crystal is taken as perfectly ordered, and any mixing of its elements on one kind of site, as in a solid solution, would usually lower the conductivity, and greatly if their masses differ widely.", "Wavevectors q are in the reciprocal axes of the conventional cell.", "The remaining notes are on the crystal's structure and ground state.", "r²SCAN+rVV10 puts Cu's and Ag's filled d levels too high, so such a compound's gap is typically 0.6 to 1.1 eV too narrow, and can close."], "caution": "Some of these results are doubtful; see the notes after them.", "values": {"conductivity_W_per_m_K": null}, "structure": {"cell": {"a": 17.456, "b": 4.042, "c": 8.522, "beta": 103.05}, "sites": [["Ag", "4i", 0.0185, 0, 0.71], ["Ba", "4i", 0.3648, 0, 0.93], ["Y", "4i", 0.3363, 0, 0.4186], ["S", "2a", 0, 0, 0], ["S", "2d", 0, 0.5, 0.5], ["S", "4i", 0.1737, 0, 0.3681], ["S", "4i", 0.1765, 0, 0.8041]], "relaxed_in": "r²SCAN+rVV10", "starting_structure": "a calculated one from the Open Quantum Materials Database"}, "ground_state": {"method": "r²SCAN+rVV10", "program": "dft", "energy_above_hull_meV_per_atom": 17, "magnetic_order": "none"}, "notes_on_the_results": {"notes": ["The conductivity isn't settled, since the fitted force constants give imaginary phonons, among them one of 2i cm⁻¹ at q = (1/2, 1/2, 1/2) (in the Brillouin zone of C2/m), moving the atoms mostly along b, with 94% of its kinetic energy on Ag, which may be the fit's error or a real instability.", "With the imaginary modes simply left out, phono3py gives 0.50 W/(m K) at 600 K, as a mean over directions, with principal values from 0.42 to 0.63. That is by relaxation times and tunnelling, and without four-phonon scattering. It may be far off, and counts as no value. In our test in DFT, five real crystals with modes of up to 110i cm⁻¹ came out at 0.3 to 1.9 times their measured conductivities.", "Its harmonic spectrum, by frozen waves, leaves it unsettled whether any mode is imaginary. The lowest came out at 3i cm⁻¹ at q = (1/2, 1/2, 1/2).", "The remaining notes are on the crystal's structure and ground state.", "The crystal lies 17 meV per atom above another structure of this formula, one from OQMD in space group Cmcm."]}, "run_times": {"this_property": ["Drawing of randomly displaced supercells: 2 s on 4 vCPUs (AMD EPYC).", "r²SCAN+rVV10 single point, 122 runs: from 6 s (36 atoms, 2×2×2 k-mesh) to 42 s (60 atoms, 2×2×2 k-mesh) on 16 vCPUs, summing to 35 min.", "r²SCAN DFPT permittivity and Born charges with their ground state (12 atoms, 96 k-points, further k-points of its own for the field's response): 84 s on 16 vCPUs (Intel Xeon).", "phono3py, harmonic phonons, after a fit of force constants to given forces (12 atoms, 714 q-points): 63 s on 16 vCPUs (AMD EPYC).", "phono3py, phonon Boltzmann transport by relaxation times with three-phonon scattering, after a fit of force constants to given forces (12 atoms, 714 q-points): 3.2 min on 16 vCPUs (AMD EPYC).", "Together these used 11 vCPU-hours."]}}